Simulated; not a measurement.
{"material": "amorphous Al₅₉Si₄₁ oxide", "family": "silicate glasses and oxynitrides", "design": {"base": "Al", "second": "Si", "second_percent": 41, "third": null, "third_percent": 0, "fourth": null, "fourth_percent": 0, "nitrogen": 0}, "nominal_atomic_percent": {"Al": 21.81, "O": 63.03, "Si": 15.16}, "method": "One cell of this glass, which learned potentials quenched from the melt and DFT then relaxed. One cell's values scatter about the glass's. Springs kept the hot anions from pairing. So fast a quench leaves more disorder than a real glass has, and the composition may really crystallise or unmix. VASP then calculated the cells in r²SCAN+rVV10 at one k-point, without spin. A cell counts as relaxed if no force is over 0.15 eV/Å. A learned potential proposes how the ions follow a strain or a field, and directions in which it slides are pinned. That can leave one cell's modulus a fifth too high. The moduli are Voigt's averages, an upper bound. Neighbours are counted within 1.32 times the cation's usual distance to its three nearest anions, and their means are over the cations. The mean bond length averages each kind of bond's median. The formation energy is from the elements' crystals and molecules, whose runs had their own cutoff and k-meshes, with no correction. The electrons' responses are plain r²SCAN's. The spectrum is of independent electrons on a finer mesh, with the empty bands raised by HSE06's shift. Tauc's line is fitted where α is 30,000 to 200,000 per cm, and no gap is given where it ends well below the cells' lowest transitions. The index is at 633 nm, from ε∞ in a finite field, with that spectrum's dispersion.", "check_against_measurements": {"summary": "Against measurements on dense films and bulk glasses of oxides and oxynitrides, this method's mean error, and its root-mean-square error in a change, were: density 1% low and 5% (45 cases); Young's modulus 18% low and 21% (29 cases); index 1% high and 3% (34 cases); dielectric constant κ 3% low and 37% (76 cases); Tauc gap 13% low and 23% (31 cases, and 1 with no value). Over amorphous materials of all sorts, they were 1% high and 2% for 50 bond lengths, and 1% high and 13% for 53 coordination numbers. No formation energy or thermal conductivity was compared.", "properties": {"density": {"bar": "met", "least_change_taken_as_resolved": "12%"}, "Young's modulus": {"bar": "missed, with an error in a change of 21% (23% among films), against a bar of 11% and 64% for predicting no change", "least_change_taken_as_resolved": "26%"}, "refractive index": {"bar": "missed, with an error in a change of 4.1% among films, against a bar of 3.5% and 19% for predicting no change", "least_change_taken_as_resolved": "7%"}, "dielectric constant κ": {"bar": "missed, with an error in a change of 37% (45% among films), against a bar of 15% and 90% for predicting no change", "least_change_taken_as_resolved": "45%"}, "Tauc gap": {"bar": "missed, with an error in a change of 23%, against a bar of 9% and 39% for predicting no change", "least_change_taken_as_resolved": "26%"}, "mean bond length": {"bar": "missed, with an error in a change of 2.7% among films, against a bar of 2% and 22% for predicting no change", "least_change_taken_as_resolved": "4%"}, "mean coordination number": {"bar": "missed, with an error in a change of 13% (15% among films), against a bar of 10% and 69% for predicting no change", "least_change_taken_as_resolved": "17%"}}}, "atoms_in_the_cell": {"Al": 22, "O": 65, "Si": 16}, "density_g_per_cm3": 2.78, "youngs_modulus_gpa": 114.202, "mean_coordination": 4.184, "mean_bond_length_angstrom": 1.716, "formation_energy_ev_per_atom": -3.087, "static_dielectric_constant": 6.736, "refractive_index": 1.592, "tauc_gap_ev": 6.366, "bulk_modulus_gpa": 84.232, "shear_modulus_gpa": 44.819, "electronic_dielectric_constant": 2.503, "hse06_gap_between_levels_at_gamma_ev": 5.798, "failures": [], "structure_from_the_learned_potential": {"cubic_cell_side_angstrom": 10.764, "positions_angstrom": {"Al": [[9.913, 4.792, 1.116], [7.841, 7.022, 8.128], [5.327, 1.206, 0.177], [1.66, 3.557, 1.303], [9.472, 8.76, 9.109], [0.098, 5.88, 8.936], [8.347, 10.5, 1.851], [8.073, 1.204, 9.537], [4.723, 5.848, 1.743], [3.841, 6.418, 5.166], [5.278, 4.993, 7.263], [1.27, 1.767, 8.312], [1.863, 8.102, 5.854], [10.219, 9.324, 4.177], [1.651, 0.303, 5.637], [5.145, 6.721, 9.633], [9.965, 4.313, 6.0], [9.254, 2.17, 1.547], [1.195, 5.143, 4.416], [6.167, 9.573, 9.015], [4.914, 3.991, 3.803], [8.163, 0.674, 4.467]], "O": [[10.041, 9.814, 2.414], [3.174, 6.672, 1.385], [7.693, 8.69, 8.819], [3.47, 4.989, 6.236], [10.644, 3.144, 1.334], [0.469, 0.8, 6.915], [7.048, 1.359, 5.552], [3.774, 7.096, 8.672], [8.857, 1.265, 2.972], [10.173, 9.253, 10.585], [9.485, 7.799, 4.109], [9.401, 10.528, 5.37], [5.539, 8.382, 10.311], [5.259, 9.255, 2.292], [4.38, 5.661, 3.639], [6.292, 1.61, 1.649], [7.635, 5.876, 4.225], [10.63, 2.58, 8.881], [8.785, 0.883, 0.436], [6.611, 3.27, 3.867], [8.112, 3.548, 1.568], [6.363, 6.103, 8.484], [4.818, 5.375, 10.702], [5.38, 4.11, 2.038], [1.361, 6.892, 9.998], [9.888, 4.808, 10.095], [10.149, 9.293, 7.609], [3.026, 10.507, 6.499], [5.301, 9.517, 7.503], [1.451, 5.143, 8.162], [0.836, 7.888, 1.631], [5.516, 6.253, 5.94], [10.174, 5.36, 4.494], [7.37, 10.205, 3.477], [6.484, 0.403, 9.747], [8.735, 0.618, 8.014], [2.624, 3.94, 10.659], [1.765, 3.969, 3.273], [2.522, 2.13, 1.92], [8.767, 3.215, 5.468], [8.086, 2.944, 9.356], [1.942, 0.903, 9.584], [9.212, 6.008, 2.1], [1.521, 10.337, 1.04], [1.985, 6.652, 4.799], [6.315, 8.072, 4.43], [3.874, 2.722, 4.223], [1.021, 9.428, 5.011], [2.399, 2.688, 7.402], [7.522, 9.214, 1.017], [2.522, 9.148, 9.713], [7.944, 7.148, 6.429], [5.033, 10.22, 4.845], [4.055, 0.066, 0.223], [6.096, 6.914, 1.58], [4.177, 4.37, 8.467], [9.508, 7.01, 8.823], [9.554, 4.675, 7.675], [1.589, 1.403, 4.347], [0.893, 5.331, 1.272], [5.012, 2.743, 10.312], [0.992, 4.185, 5.902], [3.67, 8.174, 5.732], [6.237, 3.806, 6.394], [1.543, 7.827, 7.53]], "Si": [[5.929, 9.462, 3.746], [9.095, 6.323, 3.644], [9.806, 10.719, 7.038], [6.662, 3.098, 2.137], [6.128, 8.441, 1.137], [7.179, 2.946, 5.463], [4.349, 9.649, 6.223], [2.367, 7.785, 8.907], [2.472, 2.424, 3.491], [6.887, 6.855, 5.288], [4.1, 4.004, 10.038], [1.67, 6.703, 0.912], [9.461, 3.638, 8.97], [0.28, 9.332, 1.154], [2.549, 10.566, 10.539], [2.26, 4.249, 7.112]]}}, "structure_relaxed_by_dft": {"cubic_cell_side_angstrom": 10.755, "positions_angstrom": {"Al": [[9.891, 4.777, 1.121], [7.84, 7.005, 8.124], [5.328, 1.196, 0.178], [1.665, 3.561, 1.31], [9.467, 8.745, 9.103], [0.103, 5.873, 8.942], [8.339, 10.493, 1.848], [8.067, 1.203, 9.529], [4.723, 5.842, 1.745], [3.834, 6.424, 5.159], [5.256, 4.998, 7.245], [1.254, 1.762, 8.299], [1.854, 8.1, 5.851], [10.208, 9.317, 4.175], [1.647, 0.305, 5.634], [5.144, 6.709, 9.621], [9.959, 4.311, 5.991], [9.265, 2.159, 1.546], [1.19, 5.146, 4.403], [6.169, 9.562, 9.008], [4.935, 4.003, 3.814], [8.155, 0.677, 4.462]], "O": [[10.028, 9.808, 2.416], [3.177, 6.669, 1.383], [7.69, 8.676, 8.812], [3.469, 4.998, 6.24], [10.649, 3.136, 1.334], [0.463, 0.797, 6.908], [7.038, 1.354, 5.552], [3.768, 7.081, 8.671], [8.86, 1.27, 2.974], [10.17, 9.239, 10.575], [9.465, 7.797, 4.109], [9.388, 10.515, 5.363], [5.535, 8.37, 10.299], [5.243, 9.246, 2.283], [4.383, 5.668, 3.635], [6.298, 1.604, 1.642], [7.619, 5.865, 4.219], [10.607, 2.571, 8.872], [8.786, 0.882, 0.43], [6.623, 3.263, 3.855], [8.126, 3.546, 1.557], [6.358, 6.092, 8.471], [4.822, 5.368, 10.697], [5.385, 4.111, 2.043], [1.358, 6.883, 10.0], [9.885, 4.797, 10.091], [10.137, 9.281, 7.601], [3.016, 10.5, 6.505], [5.309, 9.504, 7.493], [1.453, 5.136, 8.17], [0.84, 7.886, 1.642], [5.506, 6.264, 5.937], [10.16, 5.351, 4.484], [7.356, 10.212, 3.463], [6.483, 0.395, 9.743], [8.713, 0.621, 7.999], [2.62, 3.945, 10.653], [1.775, 3.969, 3.273], [2.542, 2.136, 1.917], [8.763, 3.206, 5.473], [8.063, 2.945, 9.347], [1.929, 0.895, 9.569], [9.195, 6.009, 2.089], [1.522, 10.333, 1.045], [1.98, 6.651, 4.796], [6.328, 8.077, 4.42], [3.892, 2.731, 4.227], [1.018, 9.425, 5.007], [2.386, 2.685, 7.391], [7.519, 9.204, 1.018], [2.516, 9.138, 9.703], [7.945, 7.132, 6.426], [5.02, 10.216, 4.836], [4.054, 0.058, 0.218], [6.102, 6.905, 1.582], [4.174, 4.357, 8.457], [9.505, 6.998, 8.819], [9.539, 4.671, 7.664], [1.596, 1.411, 4.348], [0.884, 5.328, 1.286], [5.005, 2.735, 10.31], [0.992, 4.201, 5.898], [3.663, 8.171, 5.73], [6.209, 3.815, 6.359], [1.531, 7.809, 7.525]], "Si": [[5.919, 9.462, 3.736], [9.081, 6.318, 3.637], [9.789, 10.707, 7.028], [6.668, 3.098, 2.126], [6.123, 8.431, 1.133], [7.171, 2.942, 5.457], [4.344, 9.645, 6.221], [2.359, 7.771, 8.902], [2.492, 2.425, 3.492], [6.881, 6.855, 5.284], [4.099, 4.001, 10.032], [1.667, 6.697, 0.921], [9.443, 3.637, 8.961], [0.278, 9.327, 1.159], [2.544, 10.555, 10.529], [2.256, 4.25, 7.108]]}}, "run_times": ["melt and quench on the learned potential PET-MAD-S 1.6 (with VASP's single points, to correct its pressure), 4 runs (100 atoms): 6,080 to 8,054 s each on 4 vCPUs (AMD EPYC).", "r²SCAN+rVV10 relaxation in VASP, 6 runs (100 to 103 atoms): 155 to 364 s each on 16 vCPUs (AMD EPYC).", "r²SCAN response to a field in VASP, 4 runs (100 to 103 atoms): 439 to 1,642 s each on 16 vCPUs (AMD EPYC, Intel Xeon).", "r²SCAN+rVV10 force constants in VASP, 4 runs (100 to 103 atoms): 349 to 525 s each on 16 vCPUs (AMD EPYC, Intel Xeon).", "r²SCAN+rVV10 elastic constants in VASP, 6 runs (100 to 103 atoms): 542 to 925 s each on 16 vCPUs (AMD EPYC).", "HSE06 levels in VASP, 4 runs (100 to 103 atoms): 79 to 111 s each on 16 vCPUs (AMD EPYC, Intel Xeon).", "r²SCAN optical spectrum in VASP, 4 runs (100 to 103 atoms): 299 to 485 s each on 16 vCPUs (AMD EPYC).", "melt and quench on the learned potential PET-MAD-S 1.6, 2 runs (100 to 103 atoms): 3,908 to 9,399 s each on 4 vCPUs (AMD EPYC, Intel Xeon)."]}